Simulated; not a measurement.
{"molecule": "WEtF5", "what": "The cross section and rate for the ionisation of ethylpentafluorotungsten by electrons, with its polarisability, in the gas", "formula": "C2H5F5W", "ligands": {"Et": "ethyl"}, "about": "Each species is calculated as one molecule in vacuum, in its lowest form found. Molecules are chosen to fill series, and some have never been made.", "series": ["The ions of WF5X, in the gas"], "method": {"structure": "The lowest form found of the neutral, a singlet, from starts that the learned potential OrbMol-v2 proposed. It was relaxed in ωB97X-D3(BJ), in PySCF.", "cross_section": "The binary-encounter-Bethe (BEB) model of Kim and Rudd (Phys. Rev. A 50, 3954), a formula with no fitted constant, on the binding and kinetic energies of Hartree–Fock orbitals from PySCF 2.15.1. Those are in def2-TZVP. The level with the largest share (99%) of the orbital that ωB97X-D3(BJ)'s ion lacks is moved to ωB97M-V's vertical ionisation energy, as is any that lies above that, and the others keep Hartree–Fock's energies, which are often too deep. The rates depend strongly on those levels, so they're rougher than the peak. It's the total over all the ions that a collision gives, but leaves out excitation followed by autoionisation. Orbitals of like energies are listed together. Atoms beyond Ne have that basis uncontracted, and SBKJC core potentials, after Huo and Kim (Chem. Phys. Lett. 319, 576). Ionisation from those cores is left out.", "on_G₀W₀'s_levels": "The same sum, on ωB97X-D3(BJ)'s orbitals in that basis, with their binding energies from PySCF's G₀W₀ (density-fitted, by analytic continuation), and with no level moved. Each estimates a band of the photoelectron spectrum, without spin–orbit coupling, though beyond about 20 eV a real band often breaks up into satellites. Levels that DFT puts deeper than 40 eV only keep DFT's energies, and are marked so. A level's make-up is Löwdin's, in the free atoms' orbitals.", "dipole_and_polarisability": "ωB97M-V without its VV10 term, in PySCF, with all electrons in x2c-TZVPPall and diffuse functions. The polarisability is the electronic part alone, from the dipole in small static fields."}, "checks_against_measurements": ["On 1 measured peak cross section of a transition metal's compound, BEB on Hartree–Fock's levels is off by 0.30 Å² (2.0%), but that is too few to judge. BEB on G₀W₀'s levels is off by 9.7%.", "The rates, and the cross sections away from the peak, aren't checked.", "On 23 measured first photoelectron bands of transition metals' compounds (mostly closed shells), G₀W₀ is off by a mean of 0.25 eV (2.6%) and at most 0.7 eV, which passes the limit of 5% that was set beforehand. Their deeper levels aren't checked.", "On 16 measured polarisabilities (of hydrides, halides, three metallocenes and OsO4), ωB97M-V is off by a mean of 0.31 Å³ (3.6%), which passes the limit of 6% that was set beforehand, as do its trends. It had no case like this one, so this counts as unchecked."], "vertical_ionisation_energy_eV": {"ωB97M-V": 11.14, "PBE0-D3(BJ)": 10.94, "r²SCAN-D4": 10.66, "B2GP-PLYP-D3(BJ)": 11.06}, "Hartree–Fock_orbitals_[binding_eV,kinetic_eV,electrons]": [[12.5, 44.5, 2, "moved to the ionisation energy"], [14.4, 29.9, 2], [15.3, 34.7, 2], [16.1, 38.1, 2], [16.9, 58.2, 2], [17.5, 88.5, 4], [17.8, 70.5, 2], [18.2, 83.8, 6], [18.9, 79.5, 6], [19.6, 74.5, 2], [20.3, 69.4, 4], [21.1, 74.0, 4], [21.7, 77.3, 2], [24.0, 34.8, 2], [28.8, 35.4, 2], [42.9, 107.8, 6], [44.1, 103.6, 4], [60.6, 50.7, 6], [101.1, 37.2, 2], [306.5, 435.9, 4], [716.3, 1013.4, 10]], "BEB_cross_section_Å²": {"12 eV": 0.0713, "15 eV": 0.357, "20 eV": 1.71, "30 eV": 5.74, "50 eV": 10.1, "70 eV": 11.9, "100 eV": 12.7, "200 eV": 11.4, "500 eV": 7.43, "1000 eV": 4.71}, "its_peak": {"eV": 107, "Å²": 12.7}, "BEB_rate_coefficient_for_Maxwellian_electrons_m³_per_s": {"kT = 2 eV": {"value": 6.4e-17, "with_the_methods'_highest_and_lowest_ionisation_energies": [6.4e-17, 8e-17]}, "kT = 3 eV": {"value": 7.5e-16, "with_the_methods'_highest_and_lowest_ionisation_energies": [7.5e-16, 8.4e-16]}, "kT = 5 eV": {"value": 7.2e-15, "with_the_methods'_highest_and_lowest_ionisation_energies": [7.2e-15, 7.7e-15]}, "kT = 10 eV": {"value": 5.5e-14, "with_the_methods'_highest_and_lowest_ionisation_energies": [5.5e-14, 5.6e-14]}}, "on_G₀W₀'s_levels": {"G₀W₀_levels_[binding_eV,kinetic_eV,electrons,make-up]": [[11.3, 47.9, 2, "47% C 2p"], [13.4, 32.2, 2, "50% C 2p, 43% H 1s"], [14.0, 37.1, 2, "72% C 2p"], [14.6, 58.1, 2, "47% F 2p, 34% C 2p"], [14.7, 89.2, 4, "94% F 2p"], [15.0, 82.0, 2, "87% F 2p"], [15.6, 86.4, 6, "95% F 2p"], [15.9, 55.7, 2, "50% F 2p, 31% C 2p"], [16.2, 75.1, 6, "84% F 2p"], [16.9, 71.3, 2, "73% F 2p"], [17.4, 69.2, 2, "70% F 2p, 22% W 5d"], [17.7, 58.2, 2, "58% F 2p, 22% W 5d"], [18.1, 73.0, 4, "76% F 2p"], [18.6, 78.1, 2, "74% F 2p"], [21.1, 35.5, 2, "37% C 2s, 34% H 1s"], [24.9, 36.2, 2, "61% C 2s, 28% H 1s"], [36.5, 109.3, 6, "94% F 2s"], [37.4, 104.4, 4, "84% F 2s"], [54.1, 50.3, 6, "96% W 5p", "DFT's"], [89.9, 37.5, 2, "97% W 5s", "DFT's"], [280.2, 435.5, 4, "99% C 1s", "DFT's"], [674.6, 1012.9, 10, "100% F 1s", "DFT's"]], "BEB_cross_section_Å²": {"12 eV": 0.0544, "15 eV": 0.483, "20 eV": 3.03, "30 eV": 7.98, "50 eV": 12.9, "70 eV": 14.8, "100 eV": 15.4, "200 eV": 13.6, "500 eV": 8.75, "1000 eV": 5.5}, "its_peak": {"eV": 100, "Å²": 15.4}, "BEB_rate_coefficient_for_Maxwellian_electrons_m³_per_s": {"kT = 2 eV": 9e-17, "kT = 3 eV": 1.1e-15, "kT = 5 eV": 1.1e-14, "kT = 10 eV": 7.6e-14}, "agreement": "Its first level, at 11.28 eV, is 1% above ωB97M-V's vertical ionisation energy without its spin–orbit shift. Its peak is 22% above that on Hartree–Fock's levels, and its rate at kT = 3 eV is 52% above theirs."}, "in_ωB97M-V": {"dipole_moment_D": 2.46, "mean_polarisability_Å³": 10.9}, "atoms_in_ωB97X-D3(BJ)_Å": "W 0.000 0.000 0.000; C 0.349 -3.064 -0.616; C -0.656 -1.984 -0.259; H 0.847 -2.836 -1.570; H 1.119 -3.154 0.165; H -0.147 -4.042 -0.717; H -1.163 -2.191 0.701; H -1.433 -1.867 -1.039; F 0.708 -0.331 -1.686; F 1.345 1.287 0.030; F -1.052 0.374 1.470; F 1.139 -0.843 1.201; F -1.385 0.832 -0.892", "run_times": ["ωB97X-D3(BJ) relaxations of a neutral species, with its vibrations, and its single points in four functionals and with spin–orbit coupling, and its ions at that structure, its Hartree–Fock orbitals and its dipole in small fields, in PySCF (13 atoms): 708 s on 8 vCPUs (AMD EPYC).", "ωB97X-D3(BJ) single points of a neutral and its cation, with the neutral's Hartree–Fock orbitals and G0W0 levels, in PySCF (13 atoms): 138 s on 8 vCPUs (AMD EPYC)."]}